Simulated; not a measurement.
{"formula": "Hf2WGa2", "space_group": "P4/mbm", "property": "orbital make-up of the electronic states", "method": {"name": "r²SCAN, with Löwdin's projections of the states", "program": "our DFT code", "known_error": "In our tests on 61 crystals, our DFT code and VASP agreed within 0.05 eV on a centre and 1 point on a share nine times in ten, but another choice of orbitals often changes a share by 10 to 60% of itself, and typically moves a centre by 0.1 eV, or by 0.3 for an early metal's d and 0.7 for a metal's p."}, "notes": ["Our DFT code projects the states on free atoms' orbitals, made orthogonal by Löwdin's method, and our own script averages over energy, so counts and shares are approximate.", "A shell's centre is the mean energy of the middle 80% of its filled states, over all its element's atoms, and its marks are the means around their 10% and 90% points. Its count includes its share of the bonds, so a formally empty shell has one too.", "Energies are from the Fermi level, and states are counted down to −17 eV. A shell may have gaps between its marks, so its centre is a mean and needn't be a level. Weight in a distant band can pull a mark far out, and the centre too.", "Densities of states are of both spins, and are converged to about 5%, except beside narrow peaks and in dips. Those at the Fermi level are averaged over about 0.1 eV, so beside a steep edge they take in its tail.", "The rest of the states lies in shells that aren't named, such as most elements' outer s, or in no orbital, as between the atoms. Most metals' empty p shells aren't projected on, so their neighbours' counts and shares take in part of that weight.", "These states are calculated without spin–orbit coupling, which would split Hf 5d and W 5d."], "structure": {"cell": {"a": 6.9, "c": 3.663}, "sites": [["Hf", "4g", 0.1785, 0.6785, 0], ["W", "2b", 0, 0, 0.5], ["Ga", "4h", 0.3739, 0.8739, 0.5]], "relaxed_in": "r²SCAN", "starting_structure": "a calculated one from the Alexandria database"}, "values": {"filled_shells": {"Hf 5d": {"electrons_per_atom": 3.1, "centre_eV": -1.92, "lower_mark_eV": -5.9, "upper_mark_eV": -0.4}, "W 5d": {"electrons_per_atom": 4.9, "centre_eV": -1.4, "lower_mark_eV": -3.8, "upper_mark_eV": -0.4}, "Ga 4s": {"electrons_per_atom": 1.0, "centre_eV": -6.96, "lower_mark_eV": -9.1, "upper_mark_eV": -3.3}, "Ga 4p": {"electrons_per_atom": 2.4, "centre_eV": -2.66, "lower_mark_eV": -6.4, "upper_mark_eV": -0.8}}, "states_at_the_fermi_level_per_eV_per_atom": 0.48, "mean_states_per_eV_per_atom_in_ranges_from_the_fermi_level": {"−1.5 to 0 eV": 1.07, "−0.3 to 0 eV": 0.59, "0 to 0.3 eV": 0.4, "0 to 1.5 eV": 0.28}, "shares_at_the_fermi_level_percent": {"Hf 5d": 45, "W 5d": 40, "Ga 4p": 10, "the rest": 6}, "states_at_the_fermi_level_per_eV_per_atom_of_its_element": {"Hf 5d": 0.53, "W 5d": 0.95, "Ga 4s": 0.003, "Ga 4p": 0.12}}, "ground_state": {"method": "r²SCAN", "program": "our DFT code", "energy_above_hull_meV_per_atom": 84, "magnetic_order": "none"}, "notes_on_the_results": {"notes": ["Within 1.5 eV of the Fermi level the density of states, per eV and atom and averaged over about 0.1 eV, is highest (1.51) at −1.15 eV. It stays above half of that from −1.88 to −0.38 eV, which reaches beyond those 1.5 eV. Within 1.5 eV of the Fermi level it is lowest (0.074) at +1.30 eV."]}, "run_times": {"this_property": ["Our DFT code, r²SCAN single point with density of states (10 atoms, 250 k-points, 1,800-point k-mesh for the density of states): 16 s on 16 vCPUs (AMD EPYC)."]}}